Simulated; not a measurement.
{"formula": "Hf3TiO8", "space_group": "P-1", "property": "orbital make-up of the electronic states", "method": {"name": "r²SCAN, with Löwdin's projections of the states", "program": "our DFT code", "known_error": "In our tests on 61 crystals, our DFT code and VASP agreed within 0.05 eV on a centre and 1 point on a share nine times in ten, but another choice of orbitals often changes a share by 10 to 60% of itself, and typically moves a centre by 0.1 eV, or by 0.3 for an early metal's d and 0.7 for a metal's p."}, "notes": ["Our DFT code projects the states on free atoms' orbitals, made orthogonal by Löwdin's method, and our own script averages over energy, so counts and shares are approximate.", "A shell's centre is the mean energy of the middle 80% of its filled states, over all its element's atoms, and its marks are the means around their 10% and 90% points. Its count includes its share of the bonds, so a formally empty shell has one too.", "What a shell has below the lowest energy that is counted, as in the 2s bands of N, O and F, is left out, so its count can be short.", "Energies are from the valence-band top, and states are counted down to −12 eV. A shell may have gaps between its marks, so its centre is a mean and needn't be a level. Weight in a distant band can pull a mark far out, and the centre too.", "The shares of the highest filled and the lowest empty state are means over any states that are degenerate with them. Those within 0.3 eV can differ, since a flatter band nearby can outweigh that state.", "The rest of the states lies in shells that aren't named, such as most elements' outer s, or in no orbital, as between the atoms. Most metals' empty p shells aren't projected on, so their neighbours' counts and shares take in part of that weight.", "These states are calculated without spin–orbit coupling, which would split Hf 5d.", "The remaining notes are on the crystal's structure and ground state.", "In a wide-gap oxide of Ti, V, Nb, Ta, Mo or W, the gap in r²SCAN is typically 0 to 15% below the measured edge of absorption, by our tests."], "values": {"filled_shells": {"Hf 5d": {"electrons_per_atom": 1.7, "centre_eV": -3.43, "lower_mark_eV": -4.8, "upper_mark_eV": -1.3}, "Ti 3d": {"electrons_per_atom": 1.9, "centre_eV": -3.17, "lower_mark_eV": -4.7, "upper_mark_eV": -1.2}, "O 2p": {"electrons_per_atom": 4.9, "centre_eV": -2.42, "lower_mark_eV": -4.5, "upper_mark_eV": -0.7}}, "shares_within_0.3_eV_of_the_valence_band_top_percent": {"O 2p": 96, "Hf 5d": 1, "Ti 3d": 1, "the rest": 2}, "shares_within_0.3_eV_of_the_conduction_band_bottom_percent": {"Ti 3d": 80, "O 2p": 11, "Hf 5d": 6, "the rest": 2}, "shares_of_the_highest_filled_state_percent": {"O 2p": 98, "the rest": 1}, "shares_of_the_lowest_empty_state_percent": {"Ti 3d": 82, "O 2p": 8, "Hf 5d": 7, "the rest": 3}}, "structure": {"cell": {"a": 5.044, "b": 5.26, "c": 10.203, "alpha": 90.66, "beta": 90.83, "gamma": 99.17}, "sites": [["Hf", "2i", 0.2154, 0.2859, 0.4804], ["Hf", "2i", 0.2183, 0.2916, 0.9786], ["Hf", "2i", 0.2201, 0.794, 0.7704], ["Ti", "2i", 0.2484, 0.7938, 0.2731], ["O", "2i", 0.0391, 0.0346, 0.6243], ["O", "2i", 0.0505, 0.0217, 0.1219], ["O", "2i", 0.0613, 0.533, 0.6248], ["O", "2i", 0.0633, 0.5293, 0.1342], ["O", "2i", 0.4273, 0.6471, 0.407], ["O", "2i", 0.426, 0.6567, 0.9168], ["O", "2i", 0.4337, 0.137, 0.3383], ["O", "2i", 0.4449, 0.16, 0.8323]], "relaxed_in": "r²SCAN", "starting_structure": "an ordered model of a disordered alloy, made by putting other elements into a structure from the Materials Project or the Crystallography Open Database and relaxing it with the learned potential PET-OMat"}, "ground_state": {"method": "r²SCAN", "program": "our DFT code", "energy_above_hull_meV_per_atom": 27, "magnetic_order": "none"}, "run_times": {"this_property": ["Our DFT code, r²SCAN single point with density of states (24 atoms, 75 k-points, 726-point k-mesh for the density of states): 77 s on 16 vCPUs (AMD EPYC)."]}}